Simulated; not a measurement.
{"formula": "SrCa2Sc6O12", "space_group": "P-3", "property": "refractive index and optical absorption", "method": {"name": "r²SCAN by independent particles, moved to HSE06's gap, without excitons, local fields, phonons or spin–orbit coupling", "program": "dft", "known_error": "In our tests on 54 crystals with direct gaps over 1.2 eV, it missed the refractive index measured below the gap by 3% on average, while Abbe numbers were about a quarter too high, and absorption near the edge was often only half the measured."}, "notes": ["The remaining notes are on the crystal's structure and ground state.", "The gap in r²SCAN is typically 20 to 30% too narrow, by our tests."], "caution": "Some of these results are doubtful; see the notes after them.", "structure": {"cell": {"a": 9.632, "c": 3.164}, "sites": [["Sr", "1a", 0, 0, 0], ["Ca", "2d", "1/3", "2/3", 0.2483], ["Sc", "6g", 0.002, 0.3501, 0.2552], ["O", "6g", 0.1078, 0.8099, 0.2467], ["O", "6g", 0.1275, 0.525, 0.7498]], "relaxed_in": "r²SCAN", "starting_structure": "a calculated one from the Materials Project"}, "values": {"refractive_index_at_long_wavelengths": 1.98, "electronic_permittivity": 3.91, "refractive_index_at_589_nm": 2.02, "refractive_index_at_589_nm_by_polarisation": {"across c": 2.0, "along c": 2.04}, "birefringence_at_long_wavelengths": 0.032, "birefringence_at_589_nm": 0.034, "abbe_number": 39, "onset_of_direct_absorption_at_1_per_μm_eV": 5.16, "onset_above_band_gap_eV": 0.6, "onset_of_direct_absorption_at_10_per_μm_eV": 6.29, "direct_absorption_at_589_nm_per_μm": 0, "efficiency_of_an_ideal_solar_cell_0.5_μm_thick_by_direct_absorption_percent": 0.0}, "ground_state": {"method": "r²SCAN", "program": "dft", "energy_above_hull_meV_per_atom": 30, "magnetic_order": "none"}, "notes_on_the_results": {"notes": ["Every transition is moved up by 1.04 eV, which makes the least direct gap 4.55 eV, as in HSE06. That is also its band gap.", "The transition across r²SCAN's least direct gap, at Γ, is weak: its Kane energy 2|p|²/m is 0.12 eV, as a mean over polarisations (0.18 across c and 0.00 along c). That is summed over the 2 transitions within about 0.03 eV of the lowest. The first transition at that point whose mean Kane energy is 1 eV or more lies 1.62 eV higher.", "Direct absorption that is under 1 per μm, but can still matter in a thick piece, begins at the least direct gap of 4.55 eV.", "Some polarisation reaches 1 per μm at 4.83 eV, but from 4.91 to 5.13 eV none does, and only at 5.27 eV do they all. By axis, it is first reached at 5.27 eV across c and 4.83 eV along c. In between, the strongest absorption falls back to 0.83 per μm, at 5.09 eV.", "Up to 12 eV, the mean ε₂, smoothed, has peaks of 6.1 at 7.0 eV and 8.5 at 9.8 eV.", "A weaker band lies below the main absorption, and the onset at 1 per μm may be either's.", "The onsets share the error of HSE06's gap. In our tests on crystals other than halides to which it gave 4 to 6 eV, HSE06 missed 14 measured band gaps by 0.4 eV on average, nearly always too narrow, and 28 edges of absorption by as much, either way."]}, "run_times": {"this_property": ["HSE06 single point with band energies (21 atoms, 24 k-points, bands at 1 k-point): 29 s on 16 vCPUs (AMD EPYC).", "r²SCAN single point with independent-particle optics, 2 runs (21 atoms, 81 k-points): 23 s (1 k-point for the optics, 80 empty bands) and 12 min (103 empty bands) on 4 vCPUs (AMD EPYC).", "Together these used 58 vCPU-minutes."]}}